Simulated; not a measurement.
{"what": "The passage of one NO molecule from the gas through monolayer 1H-MoS₂ with a hole of one ring (three Mo and three S columns).", "series": ["Gases through monolayer 1H-MoS₂ with a hole of one ring (three Mo and three S columns) (the gas changes)", "NO through openings in monolayer 1H-MoS₂ (the opening changes)", "NO through sheets with a hole of one ring (three metal and three chalcogen columns) (the sheet changes)"], "method": "Plane-wave PAW DFT in VASP 6.6.1, with Gaussian smearing of 0.01 eV, and a correction of the energy for the cell's dipole. Structures, and every value that names no other method, are from r²SCAN+rVV10 on Γ alone, at its own lattice constant. Structures, paths and vibrations are on quicker settings (450 eV, coarser grids and softer datasets), and the values under energies are single points at 500 eV. At each minimum and top the next lower total moment was tried too. So was the next higher, if the free guest and the empty sheet have that much, if moments were opposed, or if the gap for turning a spin was under 1.2 eV. Where a low-lying state had two or more unpaired electrons on separate atoms, one start with those opposed was tried as well. The values of HSE06+D3(BJ), rev-vdW-DF2, RPBE+D3(0) are single points at those structures, from r²SCAN+rVV10's lowest spin state and any of another total within 0.4 eV, and not their own minima or saddles. D3 is added by the library dftd3, with no three-body term. Each value under energies includes the change that r²SCAN+rVV10 gave on a shifted 2×2 k-mesh. The periodic cell is neutral, with one guest, and the sheet free-standing, with no substrate or field. Spin is collinear, with no spin–orbit coupling. Energies are static, with no zero-point or thermal terms, except where they say so.", "search": "The learned potential PET-MAD-S 1.6 proposed the structures. It relaxed the gas from 36 random places and turns within the sheet, each at a fixed height and within 3.9 Å of the defect's middle, and from ten above it. From 4 of the lowest of those in which the gas and the sheet stayed whole, it pulled the gas out to both sides, which gave no whole way through. For its well, r²SCAN+rVV10 also relaxed the gas from just over that middle, in two turns. Minima were relaxed in r²SCAN+rVV10 with every atom free and the cell fixed. No way was tried on which the gas comes out in pieces or changes atoms with the sheet, and reactions weren't searched for, so a lower route or minimum may exist.", "lab_check": "This kind missed four of its five marks against measurements, in r²SCAN+rVV10, one of them only for want of two rates. The barriers out of bilayer silica's cage for Ar, Kr and Xe are 1% under, 11% over and 22% over those that we infer from release temperatures on Ru (Zhong et al., Adv. Funct. Mater. 29, 1806583), so their rise from Ar to Xe is 57% too steep. Ten wells on graphene are 19% deeper in all than values scaled from graphite's, and neon's twice as deep. Three wells' heights are within 4%. Of twelve measured limits on rates through perfect sheets, ten are met, and for two we have no rate. We found no measured barrier for a known vacancy, boundary or hole, so those are unchecked.", "known_errors": "The search can miss a lower path or minimum. Eight random cases were searched again, harder and from another seed: seven gave the same within 2 meV, and one a top 16% higher. In cells 1.8 times as large, three cases on graphene and h-BN had tops and wells within 7%. The other functionals are at the main one's lattice constant, so part of their spread is strain. In graphene and h-BN, RPBE gains about 0.8 eV for each Å by which the sheet's bonds lengthen in all, which can be most of a low barrier, and rev-vdW-DF2 a third of that. On the chalcogenides that turns the relaxations' noise into up to 0.01 eV, or all of helium's well. ", "definitions": "Energies count from the free, relaxed gas and the empty sheet, unless they say otherwise. The path runs from above the sheet to below it. A height is that of the gas's centre of mass over the sheet's middle plane, as that lies about the opening. A well is a minimum in which the gas is whole, and none of its atoms lies within 1.2 times their covalent radii's sum of one of the sheet's. A minimum that fails that test counts as bonded, but for a noble gas's. The energy that is simply called the well's is that of the lowest before the path's first hump, or where the faces are alike, of any deeper one after its last, whose mirror image would come first. One within the opening is any between the first and last humps, and can lie outside the sheet. The contacts are the shortest, and the tightest for the atoms' covalent radii, and needn't be whole shells. An element's widening is the mean move, away from the gas and within the sheet's plane, of its atom that is nearest to the gas and any up to 0.3 Å further. A tilt is the angle of the line from its N to its O from the upward normal.", "empty_sheet": {"cell": "Mo24S48", "lattice_constant_A": 3.176, "faces_are_alike": true, "widest_straight_channel_radius_to_the_nuclei_A": 3.45, "cell_moment_muB": 0, "largest_opposed_moments_in_the_atoms'_spheres_muB": {"HSE06+D3(BJ)": [0.58, -0.56]}, "gap_between_the_cells_levels_at_Γ_eV": {"HSE06+D3(BJ)": 0.88}, "about": "This is the lowest form that was found from starts near the plain cut. One whose atoms have hopped to other sites could be lower.", "largest_move_as_the_opening_relaxed_A": 0.22}, "free_gas": {"bonds_A": ["N–O 1.159"], "moment_muB": {"r²SCAN+rVV10": 1.0, "HSE06+D3(BJ)": 1.0, "rev-vdW-DF2": 1.0, "RPBE+D3(0)": 1.0}}, "outcome": "There is no barrier to give, as the learned potential found no way on which the gas came through whole and left the sheet's atoms in their places. DFT didn't test that. The search met a minimum in which the gas has bonded to the sheet, 2.96 eV under the free gas in r²SCAN+rVV10, which includes any change in the sheet's own form. The barrier to that wasn't calculated.", "energies": {"bonded_minimum_over_the_free_gas_eV": {"r²SCAN+rVV10": -2.96, "HSE06+D3(BJ)": -2.84, "rev-vdW-DF2": -2.95, "RPBE+D3(0)": -2.7}}, "bonded_minimum": {"height_A": -0.01, "from_the_axis_A": 1.23, "tilt_degrees": 90, "own_bonds_A": ["N–O 1.187"], "closest_contacts_A": ["N to Mo 1.84"], "bader_charge_e": -0.55, "largest_move_of_a_sheet_atom_A": 0.13, "cell_moment_muB": {"r²SCAN+rVV10": 1.0, "HSE06+D3(BJ)": 1.0, "rev-vdW-DF2": 1.0, "RPBE+D3(0)": 1.0}, "largest_opposed_moments_in_the_atoms'_spheres_muB": {"HSE06+D3(BJ)": [1.09, -0.68]}, "gap_between_the_cells_levels_at_Γ_eV": {"r²SCAN+rVV10": 0.3, "HSE06+D3(BJ)": 0.67}}, "structures": {"about": "Cartesian positions in Å, from r²SCAN+rVV10, of the guest and then of 24 of the sheet's atoms about its way.", "cell": [[14.29, 8.25, 0.0], [-14.29, 8.25, 0.0], [0.0, 0.0, 17.0]], "empty": ["Mo 3.16 1.83 0.00", "S 4.70 0.93 1.55", "S 4.70 0.93 -1.55", "S -3.15 3.60 1.56", "S -3.15 3.60 -1.55", "Mo -1.55 4.48 0.00", "S 0.00 3.46 1.52", "S 0.00 3.45 -1.51", "Mo 1.55 4.48 0.00", "S 3.15 3.60 1.56", "S 3.15 3.61 -1.56", "Mo -3.10 -3.59 0.00", "S -1.55 -4.53 1.56", "S -1.55 -4.53 -1.56", "Mo 0.00 -3.66 0.00", "S 1.55 -4.53 1.55", "S 2.99 -1.72 1.51", "S 3.00 -1.72 -1.52", "Mo -4.66 -0.90 0.00", "S -2.99 -1.72 1.51", "S -2.99 -1.72 -1.51", "S -4.70 0.93 1.55", "S -4.70 0.93 -1.55", "Mo -3.16 1.83 0.00"], "bonded_minimum": ["N -1.58 0.98 0.00", "O -0.54 0.41 -0.01", "Mo 3.16 1.80 0.00", "S 4.70 0.91 1.55", "S 4.70 0.91 -1.55", "S -3.13 3.64 1.58", "S -3.13 3.64 -1.58", "Mo -1.55 4.50 0.00", "S 0.04 3.57 1.53", "S 0.04 3.57 -1.53", "Mo 1.55 4.55 0.00", "S 3.14 3.59 1.54", "S 3.14 3.59 -1.54", "Mo -3.13 -3.61 0.00", "S -1.54 -4.53 1.55", "S -1.54 -4.53 -1.55", "Mo 0.02 -3.67 0.00", "S 1.56 -4.54 1.56", "S 3.02 -1.73 1.51", "S 3.02 -1.73 -1.51", "Mo -4.67 -0.93 0.00", "S -3.07 -1.80 1.52", "S -3.07 -1.80 -1.53", "S -4.71 0.89 1.58", "S -4.71 0.89 -1.58", "Mo -3.21 1.85 0.00"]}, "run_times": ["r²SCAN+rVV10 relaxations of the perfect sheet's unit in VASP, at eight lattice constants (3 atoms): 1,317 s on 8 vCPUs (AMD EPYC).", "starting structures, relaxed by the learned potential PET-MAD-S 1.6, 2 runs (72 atoms): 32 to 167 s each on 4 vCPUs (AMD EPYC, Intel Xeon).", "r²SCAN+rVV10 relaxation in VASP, with any trials of other spin states, 8 runs (72 to 74 atoms): 2,685 to 22,904 s each on 32 vCPUs (AMD EPYC, Intel Xeon).", "r²SCAN+rVV10 relaxation in VASP, with any trials of other spin states (2 atoms): 1,289 s on 8 vCPUs (Intel Xeon).", "a search for resting places and paths, by the learned potential PET-MAD-S 1.6 (74 atoms): 663 s on 8 vCPUs (AMD EPYC).", "single points in VASP, with any trials of other spin states, by r²SCAN+rVV10, rev-vdW-DF2, RPBE+D3(0), 2 runs (72 to 74 atoms): 19,402 to 22,841 s each on 16 vCPUs (AMD EPYC).", "single points in VASP, with any trials of other spin states, by r²SCAN+rVV10, HSE06+D3(BJ), 2 runs (72 to 74 atoms): 17,677 to 32,083 s each on 32 vCPUs (AMD EPYC).", "the guest's vibrations by finite differences, in r²SCAN+rVV10, in VASP (2 atoms): 1,518 s on 8 vCPUs (AMD EPYC).", "single points in VASP, with any trials of other spin states, by r²SCAN+rVV10, rev-vdW-DF2, RPBE+D3(0) (2 atoms): 601 s on 8 vCPUs (Intel Xeon).", "single points in VASP, with any trials of other spin states, by r²SCAN+rVV10, HSE06+D3(BJ) (2 atoms): 380 s on 8 vCPUs (Intel Xeon).", "single points in VASP, with any trials of other spin states, by r²SCAN+rVV10 (2 atoms): 184 s on 8 vCPUs (Intel Xeon)."]}